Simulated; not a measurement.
{"formula": "SiC", "space_group": "R3m", "property": "point defect", "of": {"defect": "interstitial Li"}, "method": {"name": "HSE06 supercell at one k-point, with the atoms held where r²SCAN left them after a search in PBEsol, and corrected for its size", "program": "VASP 6.6.1, with our DFT code for the band gap and the permittivities, and pydefect 0.10.1 for the correction"}, "notes": ["Charges from +1 to −1 were calculated, in a supercell of 144 atoms whose images lie 9.2 Å apart. There, at one mean-value k-point, away from Γ, VASP relaxed eight defect structures with PBEsol, and then, with r²SCAN, the best at each charge that the defect held. A relaxation stops, often at its first step in the second functional, once it is predicted to gain under 4 meV more in the first or 8 meV in the second, and that gain is counted. One that runs out of steps may have up to 50 meV left. The size correction (after Kumagai and Oba) uses a static permittivity of 9.8 to 10.1 by axis.", "Only its likeliest places were calculated, so a lower one may have been missed. Only the nearest neighbours are listed, so longer bonds may be left out.", "The remaining notes are on the crystal's structure and ground state.", "The gap in r²SCAN is typically 20 to 30% too narrow, by our tests."], "caution": "Some of these results are doubtful; see the notes after them.", "values": {"host_band_gap_eV": 2.61, "stable_charges": [1, 0], "transition_levels": [{"charges": "+1/0", "above_valence_band_eV": 2.54, "below_conduction_band_eV": 0.07, "kind": "shallow donor"}]}, "structure": {"cell": {"a": 3.079, "c": 60.41}, "sites": [["Si", "3a", 0, 0, 0], ["Si", "3a", 0, 0, 0.0834], ["Si", "3a", 0, 0, 0.2083], ["Si", "3a", 0, 0, 0.2917], ["Si", "3a", 0, 0, 0.4584], ["Si", "3a", 0, 0, 0.5833], ["Si", "3a", 0, 0, 0.7084], ["Si", "3a", 0, 0, 0.8333], ["C", "3a", 0, 0, 0.0312], ["C", "3a", 0, 0, 0.1146], ["C", "3a", 0, 0, 0.2395], ["C", "3a", 0, 0, 0.3229], ["C", "3a", 0, 0, 0.4896], ["C", "3a", 0, 0, 0.6147], ["C", "3a", 0, 0, 0.7397], ["C", "3a", 0, 0, 0.8646]], "relaxed_in": "r²SCAN", "starting_structure": "a measured one from the Crystallography Open Database"}, "ground_state": {"method": "r²SCAN", "program": "our DFT code", "energy_above_hull_meV_per_atom": 0, "magnetic_order": "none"}, "notes_on_the_results": {"notes": ["VASP then ran HSE06 on two of the defect's structures and on the perfect cell, with the atoms held. Those are the states that were stable in r²SCAN or might become so, and the hybrid hasn't tested any other charge. The valence-band top is the perfect cell's highest level, moved by r²SCAN's step from its k-point to the true top, and the gap of 2.6 eV is HSE06's by our DFT code.", "As the Fermi level rises through the gap, the defect's charge goes from +1 to 0. (+1/0) is shallow: no deeper state of its electron was found, and a hydrogen-like model with a calculated band mass of 0.47 free-electron masses binds it by roughly 0.065 eV. No negative state was found to be stable in the gap.", "Counting from the valence-band top, the study from r²SCAN's energies, in the same gap, has (+1/0) shallow, about 0.065 eV from the conduction-band bottom by a hydrogen-like model.", "At a charge of +1, it has 4 C at 1.89 Å and 6 Si at 2.26 Å.", "A shallow level's depth isn't the hybrid's own, since the model takes its mass and permittivity from the study in r²SCAN. HSE06 often makes so wide a gap too narrow, by a few tenths of an eV or, in the widest, by over 2 eV, so levels may lie further from one edge or both than is given, and one just inside the true gap may be missed."], "on_the_method": {"known_error": "This sort of defect wasn't checked systematically, but donors' levels deeper than 0.1 eV were 0.3 eV from measured ones on average, and anion vacancies' 0.5 eV."}}, "run_times": {"this_property": ["Our DFT code, r²SCAN single point (16 atoms, 64 k-points): 6 s on 4 vCPUs (Intel Xeon 6975P-C).", "Our DFT code, HSE06 single point with band energies (16 atoms, 64 k-points, bands at 1 k-point): 32 s on 16 vCPUs (Intel Xeon).", "Our DFT code, r²SCAN single point with band energies (16 atoms, 121 k-points, bands at 4 k-points): 5 s on 4 vCPUs (AMD EPYC 9R45).", "Our DFT code, r²SCAN DFPT Γ-point phonons, permittivity and Born charges with their ground state (16 atoms, 64 k-points, further k-points of its own for the field's response): 25 s on 16 vCPUs (AMD EPYC).", "pydefect, finite-size charge corrections, 9 runs: 2 to 4 s each on 4 vCPUs (AMD EPYC), summing to 27 s.", "Its runs, timed or not, include those on the perfect crystal, and the semilocal search for the defect's structures."]}}